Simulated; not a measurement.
{"formula": "Mg14NiSn", "space_group": "P-6m2", "property": "orbital make-up of the electronic states", "method": {"name": "r²SCAN, with Löwdin's projections of the states", "program": "our DFT code", "known_error": "In our tests on 61 crystals, our DFT code and VASP agreed within 0.05 eV on a centre and 1 point on a share nine times in ten, but another choice of orbitals often changes a share by 10 to 60% of itself, and typically moves a centre by 0.1 eV, or by 0.3 for an early metal's d and 0.7 for a metal's p."}, "notes": ["Our DFT code projects the states on free atoms' orbitals, made orthogonal by Löwdin's method, and our own script averages over energy, so counts and shares are approximate.", "A shell's centre is the mean energy of the middle 80% of its filled states, over all its element's atoms, and its marks are the means around their 10% and 90% points. Its count includes its share of the bonds, so a formally empty shell has one too.", "Energies are from the Fermi level, and states are counted down to −12 eV, or −17 for Sn 5s and Sn 5p. A shell may have gaps between its marks, so its centre is a mean and needn't be a level. Weight in a distant band can pull a mark far out, and the centre too.", "Densities of states are of both spins, and are converged to about 5%, except beside narrow peaks and in dips. Those at the Fermi level are averaged over about 0.1 eV, so beside a steep edge they take in its tail.", "These states are calculated without spin–orbit coupling, which would split Sn 5p."], "caution": "Some of these results are doubtful; see the notes after them.", "structure": {"cell": {"a": 6.249, "c": 10.006}, "sites": [["Mg", "2g", 0, 0, 0.252], ["Mg", "3j", 0.836, 0.164, 0], ["Mg", "3k", 0.8322, 0.1678, 0.5], ["Mg", "6n", 0.4955, 0.5045, 0.2359], ["Ni", "1c", "1/3", "2/3", 0], ["Sn", "1d", "1/3", "2/3", 0.5]], "relaxed_in": "r²SCAN", "starting_structure": "a calculated one from the Alexandria database"}, "values": {"filled_shells": {"Ni 3d": {"electrons_per_atom": 9.1, "centre_eV": -1.28, "lower_mark_eV": -1.8, "upper_mark_eV": -0.7}, "Sn 5s": {"electrons_per_atom": 1.8, "centre_eV": -7.6, "lower_mark_eV": -8.9, "upper_mark_eV": -2.9}, "Sn 5p": {"electrons_per_atom": 4.2, "centre_eV": -3.03, "lower_mark_eV": -5.4, "upper_mark_eV": -0.9}}, "states_at_the_fermi_level_per_eV_per_atom": 0.34, "mean_states_per_eV_per_atom_in_ranges_from_the_fermi_level": {"−1.5 to 0 eV": 0.63, "−0.3 to 0 eV": 0.39, "0 to 0.3 eV": 0.35, "0 to 1.5 eV": 0.41}, "shares_at_the_fermi_level_percent": {"Ni 3d": 8, "Sn 5p": 8, "Sn 5s": 1, "the rest": 83}, "states_at_the_fermi_level_per_eV_per_atom_of_its_element": {"Ni 3d": 0.45, "Sn 5s": 0.049, "Sn 5p": 0.41}}, "ground_state": {"method": "r²SCAN", "program": "our DFT code", "energy_above_hull_meV_per_atom": 76, "magnetic_order": "none"}, "notes_on_the_results": {"notes": ["Within 1.5 eV of the Fermi level the density of states, per eV and atom and averaged over about 0.1 eV, is highest (1.39) at −1.35 eV. It stays above half of that from −1.58 to −1.18 eV, which reaches beyond those 1.5 eV. Within 1.5 eV of the Fermi level it is lowest (0.32) at −0.40 eV.", "The rest of the states lies in shells that aren't named, such as most elements' outer s, or in no orbital, as between the atoms. At the Fermi level it is so large that the named shells are a poor description. Most metals' empty p shells aren't projected on, so their neighbours' counts and shares take in part of that weight."]}, "run_times": {"this_property": ["Our DFT code, r²SCAN single point with density of states (16 atoms, 196 k-points, 1,008-point k-mesh for the density of states): 45 s on 16 vCPUs (Intel Xeon)."]}}